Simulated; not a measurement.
{"formula": "Pr2Ni2Cd", "space_group": "P4/mbm", "property": "electric field gradients and quadrupole couplings", "method": {"name": "r²SCAN", "program": "our DFT code", "known_error": "In our tests on 74 crystals, 83 quadrupole couplings of various elements lay typically 10% from the measured ones, and within 25% four times in five, though small ones can be far off."}, "notes": ["The gradients are for atoms at rest. Vzz is the tensor's principal value of largest size. A coupling is the size of eQVzz/h, for the isotope's tabulated quadrupole moment Q (Stone, IAEA, INDC(NDS)-0833, 2021).", "The gradient at Ni is less sure than the known error says. In our repeats of gradients over 0.3 × 10²¹ V/m² that passed our other checks, our DFT code's and VASP's sizes differed by over a quarter at 17 of 48 sites of Ni and 12 of 44 of Ir, against 4% of all others.", "In our tests on five metals of lanthanides with 4f in the core, each relaxed in both codes, our DFT code's and VASP's gradients at atoms other than the lanthanide and Pt differed by up to a quarter, and small ones and their asymmetries by more.", "Any hyperfine field from the 4f moments of Pr is left out.", "The remaining notes are on the crystal's structure and ground state.", "A real form can lie above another if it is made at high pressure or temperature. DFT can also misrank two forms, as r²SCAN puts rutile above anatase, and hcp Co above bcc.", "Pr is calculated as trivalent, with its 4f electrons held in the core, so their moment and levels are left out. Its PAW file is pslibrary's, regenerated with an added f projector that was set by agreement with VASP."], "caution": "Some of these results are doubtful; see the notes after them.", "values": {"sites": {"Pr": {"Vzz_1e21_V_per_m2": null}, "Ni": {"Vzz_1e21_V_per_m2": 4.42, "asymmetry": 0.06, "Vzz_axis": "along c", "isotope": "61Ni", "quadrupole_coupling_size_MHz": 17.3, "highest_NQR_line_MHz": 8.66}, "Cd": {"Vzz_1e21_V_per_m2": 5.12, "asymmetry": 0.0}}}, "structure": {"cell": {"a": 7.536, "c": 3.847}, "sites": [["Pr", "4g", 0.1791, 0.6791, 0], ["Ni", "4h", 0.3863, 0.8863, 0.5], ["Cd", "2b", 0, 0, 0.5]], "relaxed_in": "r²SCAN", "starting_structure": "a measured one from the Crystallography Open Database"}, "ground_state": {"method": "r²SCAN", "program": "our DFT code", "energy_above_hull_meV_per_atom": 22, "magnetic_order_without_4f_moments": "none"}, "notes_on_the_results": {"notes": ["In 10²¹ V/m², Vzz comes out as +3.29 (asymmetry 0.69) at Pr. That isn't given as a value, since the 4f electrons are frozen as a round shell, which leaves out their own gradient.", "By Löwdin's projections, Ni's d orbitals hold 8.95 electrons, and dxy + dx²−y² − (dxz + dyz)/2 − dz² is +0.02, with z along the axis of Vzz. These counts move charge from anions to cations, so they compare only between sites with like neighbours, and to about 0.03 electron. A positive imbalance makes Vzz more positive, but uneven p orbitals, which aren't counted, often outweigh it.", "At Cd, a coarser mesh of k-points may change the gradient by up to a quarter, or by 0.04 × 10²¹ V/m² where it is small.", "The remaining notes are on the crystal's structure and ground state.", "The crystal lies 22 meV per atom above another structure of this formula, one built by analogy with a form of La₂Ni₂Cd, in space group Cmmm."]}, "run_times": {"this_property": ["Our DFT code, r²SCAN single point with electric field gradients, 2 runs (10 atoms): 11 s (882 k-points) and 21 s (1,792 k-points) on 16 vCPUs (AMD EPYC).", "Our DFT code, r²SCAN single point (10 atoms, 400 k-points): 38 s on 4 vCPUs (AMD EPYC).", "Together these used 11 vCPU-minutes."]}}